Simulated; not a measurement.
{"formula": "LiNH2SO3", "space_group": "Pca2_1", "property": "spin–orbit splittings at the band edges", "method": {"name": "r²SCAN with spin–orbit coupling", "program": "dft", "known_error": "In our tests on 11 semiconductors with no atom heavier than tellurium, r²SCAN's split-off energies were typically 5% under the measured ones (in Carrier and Wei, arXiv:cond-mat/0403409), while its gaps are usually too narrow, and its spin splittings have had only one test against measurement (Sakano et al., arXiv:1205.3005)."}, "notes": ["The bands, and so the gap, were made self-consistent with spin–orbit coupling, with no atom moved.", "Coordinates of k are in the reciprocal axes of the conventional cell.", "The remaining notes are on the crystal's structure and ground state.", "The gap in r²SCAN is typically 20 to 30% too narrow, by our tests."], "structure": {"cell": {"a": 16.31, "b": 5.026, "c": 8.28}, "sites": [["Li", "4a", 0.0932, 0.0584, 0], ["Li", "4a", 0.1559, 0.5495, 0.2062], ["N", "4a", 0.087, 0.4756, 0.7105], ["N", "4a", 0.1663, 0.9859, 0.4907], ["H", "4a", 0.0305, 0.5165, 0.7575], ["H", "4a", 0.0944, 0.5701, 0.6026], ["H", "4a", 0.159, 0.0808, 0.5984], ["H", "4a", 0.2219, 0.0247, 0.4402], ["S", "4a", 0.0909, 0.051, 0.3674], ["S", "4a", 0.1597, 0.5591, 0.8366], ["O", "4a", 0.0191, 0.9409, 0.446], ["O", "4a", 0.0821, 0.3371, 0.3359], ["O", "4a", 0.1144, 0.9116, 0.2176], ["O", "4a", 0.1372, 0.4186, 0.9865], ["O", "4a", 0.1621, 0.8471, 0.8638], ["O", "4a", 0.2347, 0.4606, 0.7636]], "relaxed_in": "r²SCAN", "starting_structure": "a measured one from the Crystallography Open Database"}, "values": {"r²SCAN_gap_without_the_coupling_eV": 6.3, "r²SCAN_gap_with_the_coupling_eV": 6.3, "valence_top_at": "zone-boundary point k = (0, 0.5, 0)", "conduction_bottom_at": "Γ", "valence_spin_splitting_meV": 0, "valence_spin_splitting_coefficient_α_eV_Å": "under 0.05", "conduction_spin_splitting_meV": 0, "conduction_spin_splitting_coefficient_α_eV_Å": "under 0.05"}, "ground_state": {"method": "r²SCAN", "program": "dft", "energy_above_hull_meV_per_atom": 78, "magnetic_order": "none"}, "notes_on_the_results": {"notes": ["Without the coupling, neither edge is a threefold level that lies clear of the other bands, so no split-off energy is given.", "Spins at the valence edge: the band's two branches lie within 1 meV of each other. Near the zone-boundary point k = (0, 0.5, 0) they have no splitting that is linear in k, or one with a coefficient under 0.05 eV Å.", "Spins at the conduction edge: the band's two branches lie within 1 meV of each other. Near Γ they have no splitting that is linear in k, or one with a coefficient under 0.05 eV Å."]}, "run_times": {"this_property": ["r²SCAN+SOC single point with band energies (64 atoms, 12 k-points, with a search for the band edges over many further k-points): 4.2 min on 16 vCPUs (AMD EPYC)."]}}